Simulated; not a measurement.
{"formula": "FeB4", "space_group": "Pnnm", "property": "surface energy and work function", "of": {"face": "(1 0 1)", "termination": "B, with B at 0.22 Å and Fe at 0.62 Å beneath it as cut"}, "method": {"name": "r²SCAN on a slab", "program": "dft", "known_error": "In our r²SCAN tests, work functions were 0.2 eV too low on average and up to 0.7 (37 faces of 16 crystals), and five elements' mean surface energies within 21% of measurement; compounds' are untested."}, "notes": ["The surface stress is rough: in our test on one face of a metal, it went from 0.8 to 1.9 N/m with the mesh and the thickness.", "The cut breaks 28.1 Fe–B (2.12 to 2.24 Å) and 14.1 B–B (1.83 Å) bonds per nm², for the two new faces together.", "The slab is bare and stoichiometric. A learned potential (PET-OMat) chose its cut and starting positions, from which r²SCAN relaxed it. A reconstruction may have been missed, and no other thickness was tried.", "The remaining notes are on the crystal's structure and ground state.", "The measured crystal that matches it was made under high pressure, and may be only metastable at normal pressure.", "r²SCAN puts the magnetic metals Cr, Fe and Co too low in energy beside many of their compounds, so one that has been made can seem unstable, most of all where that element is among its competing phases."], "caution": "The crystal's structure or ground state is in some doubt; see the notes after the results.", "values": {"surface_energy_J_per_m2": 1.81, "work_function_eV": 4.83, "tensile_surface_stress_averaged_over_directions_N_per_m": 1.9, "outer_atoms_move_out_from_slab_middle_A": {"B": -0.02}}, "structure": {"cell": {"a": 4.515, "b": 5.251, "c": 2.997}, "sites": [["Fe", "2a", 0, 0, 0], ["B", "4g", 0.1618, 0.3731, 0], ["B", "4g", 0.2478, 0.6874, 0]], "relaxed_in": "r²SCAN", "starting_structure": "a measured one from the Crystallography Open Database", "slab": {"atoms": 50, "thickness_A": 12.5, "surface_cell": {"a": 5.25, "b": 5.42, "gamma": 90.0}}}, "ground_state": {"method": "r²SCAN", "program": "dft", "energy_above_hull_meV_per_atom": 14, "magnetic_order": "ferromagnetic", "kind_of_order_is_decided_in_this_method": false}, "notes_on_the_results": {"notes": ["The slab loses the crystal's weak moments, of up to 0.13 μB, so its energy is counted from the crystal without them.", "The remaining notes are on the crystal's structure and ground state.", "The magnetic order is undecided, since the lowest states are too close to rank with confidence. DFT often gives a metal weak moments that the real one lacks, so this one's may not be real."]}, "run_times": {"this_property": ["The learned potential PET-OMat, first guess at the structure, which DFT may not use (10 atoms): 6 s on 4 vCPUs (AMD EPYC).", "The learned potential PET-OMat, screening and relaxations of candidate slabs, 3 runs (at most 96 atoms): from 63 s (1 face) to 3.2 min (13 faces) on 16 vCPUs (AMD EPYC), summing to 5.3 min.", "r²SCAN relaxation in a fixed cell, 8 runs (spin-polarised, cell with vacuum): from 3.3 min (40 atoms, 52 k-points, 7 steps) to 17 min (60 atoms, 52 k-points, 6 steps) on 16 vCPUs, summing to 75 min.", "r²SCAN single point, 15 runs: from 14 s (10 atoms, 2,860 k-points) to 9.5 min (50 atoms, 110 k-points, spin-polarised, cell with vacuum) on 16 vCPUs, summing to 46 min.", "r²SCAN relaxation in a fixed cell, with its SCF unconverged (20 atoms, 104 k-points, spin-polarised, cell with vacuum): 3.4 min on 16 vCPUs (Intel Xeon).", "Together these used 35 vCPU-hours.", "These runs were for 7 cuts of its faces together."]}}